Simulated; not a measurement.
{"formula": "V6MoAl", "space_group": "Pm-3", "property": "optical response and colour of a metal", "method": {"name": "r²SCAN", "program": "dft", "known_error": "In our tests on 21 metals, its reflectance near 633 nm missed the measured one by 4 percentage points in the median, but by 19 to 28 in copper, TiN and AuAl₂, and in an earlier test by 38 in VN."}, "notes": ["The spectrum is that of independent particles, without local fields or spin–orbit coupling. The free electrons' damping isn't calculated, but taken as 0.1 eV. The transitions between bands are smeared by 0.1 eV, and their lifetimes, which would smooth peaks and dips, are left out.", "A reflectance is a flat surface's at normal incidence, and the colour is that of its mirror reflection in daylight. They and ε are means over polarisations. The film is free-standing and has that mean ε, and the sunlight is AM1.5G. The sphere is far smaller than the wavelength, and a value for a range is a mean over photon energy. The dip is the lowest clear local minimum from 390 to 750 nm, and its place is only rough.", "The lowest plasmon is taken as the first energy at which ε₁ rises through zero with an ε₂ under 2, or under 5 if that zero is sharp. The strongest peak of energy loss can lie far higher. Over 8 eV ε₁ often grazes zero, so the plasmon can be many eV wide, and another zero could have counted. Its energy hasn't been tested against measurement."], "caution": "The crystal's structure or ground state is in some doubt; see the notes after the results.", "values": {"unscreened_plasma_energy_of_free_electrons_eV": 2.76, "lowest_plasmon_eV": 17.42, "interband_onset_eV": null, "reflectance_percent": {"450 nm": 58, "550 nm": 61, "633 nm": 66, "650 nm": 67}, "permittivity_at_633_nm": {"ε1": -10, "ε2": 28}, "dip_in_reflectance": {"wavelength_nm": 410, "reflectance_percent": 55}, "interband_ε2": {"0.5 eV": 143, "0.75 eV": 102, "1 eV": 78, "1.25 eV": 56, "1.5 eV": 43, "2 eV": 27, "3 eV": 20, "5 eV": 11}, "plasmonic_quality_−ε1/ε2_at_633_nm": 0.36, "colour_CIELAB": {"L*": 83, "a*": 2, "b*": 4, "C*": 4}, "sunlight_absorbed_by_an_opaque_piece_percent": 33, "daylight_through_a_10_nm_film_percent": 17, "absorption_of_a_small_sphere_in_water_um2_per_um3": {"400 to 700 nm": 11, "700 to 1350 nm": 2.9}, "mean_interband_ε2_from_800_to_2500_nm": 80}, "structure": {"cell": {"a": 4.796}, "sites": [["V", "6f", 0.2476, 0, 0.5], ["Mo", "1a", 0, 0, 0], ["Al", "1b", 0.5, 0.5, 0.5]], "relaxed_in": "r²SCAN", "starting_structure": "a guess, made by putting other elements into a known structure and scaling its cell"}, "ground_state": {"method": "r²SCAN", "program": "dft", "energy_above_hull_meV_per_atom": 87, "magnetic_order": "none"}, "notes_on_the_results": {"notes": ["The mean ε₁ first rises through zero at 0.19 eV, but with an ε₂ of 312 that is too damped to count as a plasmon. The lowest zero that is sharp, or has little loss, is the plasmon at 17.42 eV.", "The mean ε₂ of the transitions between bands is already over 1 at 0.3 eV, the lowest energy that is looked at, so no onset is given. A clear window, in which it stays under 1 just above the plasmon, is looked for only where the plasmon lies under 5 eV.", "The absorption of a small sphere of it in water has no strong, clear peak between 0.5 and 5 eV, but rises to 41 μm² per μm³ by 5 eV. The sphere's plasmon needs ε₁ near −3.5 and a small ε₂.", "The remaining notes are on the crystal's structure and ground state.", "Another structure of this formula, one from OQMD in space group Amm2, lies 39 meV per atom below the crystal."]}, "run_times": {"this_property": ["r²SCAN single point with independent-particle optics (8 atoms, 9×9×9 k-mesh, 118 bands, k·p interpolation between the k-points): 61 s on 4 vCPUs (Intel Xeon)."]}}